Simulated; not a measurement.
{"formula": "KBa2NpS5", "space_group": "Immm", "property": "magnetic ground state among collinear orders", "method": {"name": "r²SCAN+rVV10", "program": "dft", "known_error": "On compounds of Ce, Yb and the actinides in our tests, it told rightly whether a magnet has a net moment or is an antiferromagnet in 29 of 41, and gave moments to 30 of 43 that have no magnetic order."}, "notes": ["The moments are spins alone, and a site's is that within a sphere whose radius is about 0.4 of its atom's shortest bond.", "A label such as S1 counts that element's sites, in the structure's order.", "The values with spin–orbit coupling rest on a further run, with no atom moved and the spins started along c. All the others leave it out. A small change in an actinide's spin doesn't show that the coupling matters little.", "A partly filled 5f shell has several states in r²SCAN, and a calculation can end in one that is up to 0.1 eV per atom above the lowest, with another gap and another ranking of the magnetic orders.", "The moments on neptunium are the spins alone, without the orbital moment, which opposes the spin and is usually as large or larger. The real moments on neptunium, and their order, may be quite different, or they may vanish.", "r²SCAN puts the filled 5f levels of neptunium too high and the empty ones too low, so the real gap may be much wider than r²SCAN's.", "The ground state's two gaps alone don't show whether spin–orbit coupling has inverted the bands.", "With spin–orbit coupling a gap in r²SCAN+rVV10 is usually too narrow, unless the bands are inverted, so it needn't be nearer the real one than the gap without."], "caution": "Some of these results are doubtful; see the notes after them.", "values": {"magnetic_order": "antiferromagnetic", "kind_of_order_is_decided_in_this_method": true, "net_moment_μB_per_formula_unit": 0.0, "site_moments_μB": {"Np": [2.28, -2.28], "S1": [0.04, -0.04], "S2": [0.09, -0.09]}, "with_spin_orbit": {"sizes_of_spin_moments_μB": {"Np": 2.11}}, "without_it_on_the_same_k_points": {"sizes_of_spin_moments_μB": {"Np": 2.28}}, "list_of_orders": [{"order": "the ground state's order (spins opposed in none of the Np–Np pairs at 5.12 Å, all at 7.45 Å and half at 8.67 Å)", "energy_meV_per_magnetic_atom": -129}, {"order": "spins opposed in all of the Np–Np pairs at 5.12 Å, all at 7.45 Å and half at 8.67 Å", "energy_meV_per_magnetic_atom": -121}, {"order": "spins opposed in all of the Np–Np pairs at 5.12 Å, half at 7.45 Å and half at 8.67 Å", "energy_meV_per_magnetic_atom": -120}, {"order": "spins opposed in all of the Np–Np pairs at 5.12 Å, none at 7.45 Å and half at 8.67 Å", "energy_meV_per_magnetic_atom": -120}, {"order": "parallel spins", "energy_meV_per_magnetic_atom": 0}]}, "structure": {"cell": {"a": 5.124, "b": 7.441, "c": 14.807}, "sites": [["K", "2a", 0, 0, 0], ["Ba", "4j", 0.5, 0, 0.29], ["Np", "2c", 0.5, 0.5, 0], ["S", "2d", 0.5, 0, 0.5], ["S", "8l", 0, 0.2358, 0.3706]], "relaxed_in": "r²SCAN+rVV10", "starting_structure": "a calculated one from the Alexandria database"}, "ground_state": {"method": "r²SCAN+rVV10", "program": "dft", "energy_above_hull_meV_per_atom": 119}, "notes_on_the_results": {"notes": ["By their coarse meshes of k-points, the list's energies can be several meV off.", "Spins are parallel out to 5.12 Å, and opposed in all of the Np–Np pairs at 7.44 Å and in half at 8.67 Å. The spins form alternating (011) layers, 6.6 Å apart. The pairs that S bridges at over 140° are Np–S–Np at 5.12 Å (180°), all parallel.", "This is the lowest state found from eight collinear starts. The list's distances and energies, per Np, are from rougher runs with fewer k-points, on the structure relaxed from parallel spins. With the two compared states relaxed and with the full k-points, this state lies 1.1 meV per Np below parallel spins. The list leaves out further states, from −1.3 up.", "The list's differences are far larger than the final runs', so its states probably have other fillings of the orbitals, and those differences aren't couplings of the spins."]}}